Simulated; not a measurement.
{"formula": "CsTlMgBr4", "space_group": "P2_1/m", "property": "orbital make-up of the electronic states", "method": {"name": "r²SCAN+rVV10, with Löwdin's projections of the states", "program": "our DFT code", "known_error": "In our tests on 61 crystals, our DFT code and VASP agreed within 0.05 eV on a centre and 1 point on a share nine times in ten, but another choice of orbitals often changes a share by 10 to 60% of itself, and typically moves a centre by 0.1 eV, or by 0.3 for an early metal's d and 0.7 for a metal's p."}, "notes": ["Our DFT code projects the states on free atoms' orbitals, made orthogonal by Löwdin's method, and our own script averages over energy, so counts and shares are approximate.", "A shell's centre is the mean energy of the middle 80% of its filled states, over all its element's atoms, and its marks are the means around their 10% and 90% points. Its count includes its share of the bonds, so a formally empty shell has one too.", "Energies are from the valence-band top, and states are counted down to −17 eV. A shell may have gaps between its marks, so its centre is a mean and needn't be a level. Weight in a distant band can pull a mark far out, and the centre too.", "The shares of the highest filled and the lowest empty state are means over any states that are degenerate with them. Those within 0.3 eV can differ, since a flatter band nearby can outweigh that state.", "The rest of the states lies in shells that aren't named, such as most elements' outer s, or in no orbital, as between the atoms. Most metals' empty p shells aren't projected on, so their neighbours' counts and shares take in part of that weight.", "The empty d shell of Cs isn't projected on, so the other atoms' shares take in part of that weight.", "These states are calculated without spin–orbit coupling, which would split Br 4p, Cs 5p and Tl 6p.", "The remaining notes are on the crystal's structure and ground state.", "Without spin–orbit coupling, the gap in r²SCAN+rVV10 of a halide of Tl or Pb is typically about 10% too narrow.", "With spin–orbit coupling a gap in r²SCAN+rVV10 is usually too narrow, so it needn't be nearer the real one than the gap without."], "caution": "The crystal's structure or ground state is in some doubt; see the notes after the results.", "structure": {"cell": {"a": 6.758, "b": 7.545, "c": 10.448, "beta": 112.83}, "sites": [["Cs", "2e", 0.1706, 0.25, 0.4089], ["Tl", "2e", 0.319, 0.25, 0.9771], ["Mg", "2e", 0.6826, 0.25, 0.7917], ["Br", "2e", 0.9065, 0.25, 0.6544], ["Br", "2e", 0.8852, 0.25, 0.0476], ["Br", "4f", 0.5539, 0.0132, 0.2671]], "relaxed_in": "r²SCAN+rVV10", "starting_structure": "a calculated one from the Alexandria database"}, "values": {"filled_shells": {"Cs 5p": {"electrons_per_atom": 6.0, "centre_eV": -6.85, "lower_mark_eV": -6.9, "upper_mark_eV": -6.8}, "Tl 6s": {"electrons_per_atom": 2.0, "centre_eV": -3.37, "lower_mark_eV": -4.4, "upper_mark_eV": -0.4}, "Tl 6p": {"electrons_per_atom": 0.8, "centre_eV": null, "lower_mark_eV": null, "upper_mark_eV": -1.1}, "Br 4p": {"electrons_per_atom": 5.6, "centre_eV": -1.37, "lower_mark_eV": -2.7, "upper_mark_eV": -0.5}}, "shares_within_0.3_eV_of_the_valence_band_top_percent": {"Br 4p": 76, "Tl 6s": 22, "Tl 6p": 1, "the rest": 1}, "shares_within_0.3_eV_of_the_conduction_band_bottom_percent": {"Tl 6p": 80, "Br 4p": 10, "the rest": 10}, "shares_of_the_highest_filled_state_percent": {"Br 4p": 74, "Tl 6s": 24, "the rest": 1}, "shares_of_the_lowest_empty_state_percent": {"Tl 6p": 81, "Br 4p": 9, "the rest": 10}}, "ground_state": {"method": "r²SCAN+rVV10", "program": "our DFT code", "energy_above_hull_meV_per_atom": 49, "magnetic_order": "none"}, "notes_on_the_results": {"notes": ["Part of Tl 6p lies far down, among the s bands, which pull its lower mark down to −13.7 eV, and can pull its centre too, which comes out at −3.63 eV, so neither is given as a value.", "The highest energy at which Cs 5p holds most of the states is −6.74 eV, and the next band begins 2.25 eV above that.", "The remaining notes are on the crystal's structure and ground state.", "The crystal's relaxation moved far from the starting structure."]}, "run_times": {"this_property": ["Our DFT code, r²SCAN+rVV10 single point with density of states (14 atoms, 48 k-points, 432-point k-mesh for the density of states): 27 s on 16 vCPUs (AMD EPYC)."]}}